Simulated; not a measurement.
{"formula": "Ba2Si5N8", "space_group": "Pmn2_1", "property": "point defect", "of": {"defect": "N vacancy", "site": ["N", "2a", 0, 0.8014, 0.8386]}, "method": {"name": "DD-RSH-CAM supercell at one k-point, with the atoms held where r²SCAN left them after a search in PBEsol, and corrected for its size", "program": "VASP 6.6.1, with our DFT code for the band gap and the permittivities, and pydefect 0.10.1 for the correction", "known_error": "Seven anion vacancies' levels were 0.2 eV from measured ones on average."}, "notes": ["VASP then ran DD-RSH-CAM on four of the defect's structures and on the perfect cell, with the atoms held. Those are the states that were stable in r²SCAN or might become so, and the hybrid hasn't tested any other charge. The valence-band top is the perfect cell's highest level, moved by r²SCAN's step from its k-point to the true top, and the gap of 4.9 eV is DD-RSH-CAM's by our DFT code. DD-RSH-CAM's share of exact exchange falls from 100% at short range to 22% at long range, which is the inverse of the crystal's electronic permittivity, and is half way between at 0.3 Å.", "The remaining notes are on the crystal's structure and ground state.", "The gap in r²SCAN is typically 20 to 30% too narrow, by our tests."], "values": {"host_band_gap_eV": 4.91, "stable_charges": [2, 1, 0, -1], "transition_levels": [{"charges": "+2/+1", "above_valence_band_eV": 1.06, "below_conduction_band_eV": 3.85}, {"charges": "+1/0", "above_valence_band_eV": 3.55, "below_conduction_band_eV": 1.36}, {"charges": "0/-1", "above_valence_band_eV": 3.93, "below_conduction_band_eV": 0.98}]}, "structure": {"cell": {"a": 5.784, "b": 6.968, "c": 9.387}, "sites": [["Ba", "2a", 0, 0.1201, 0], ["Ba", "2a", 0, 0.1442, 0.3676], ["Si", "2a", 0, 0.5804, 0.9072], ["Si", "2a", 0, 0.6001, 0.4712], ["Si", "2a", 0, 0.9475, 0.6903], ["Si", "4b", 0.2493, 0.6639, 0.1887], ["N", "2a", 0, 0.4235, 0.6031], ["N", "2a", 0, 0.5818, 0.0973], ["N", "2a", 0, 0.8014, 0.8386], ["N", "2a", 0, 0.8242, 0.5327], ["N", "4b", 0.2383, 0.0947, 0.6982], ["N", "4b", 0.2469, 0.554, 0.3611]], "relaxed_in": "r²SCAN", "starting_structure": "a calculated one from the Materials Project"}, "ground_state": {"method": "r²SCAN", "program": "our DFT code", "energy_above_hull_meV_per_atom": 0, "magnetic_order": "none"}, "notes_on_the_results": {"notes": ["Charges from +3 to −1 were calculated, in a supercell of 120 atoms whose images lie 11.7 Å apart. There, at one mean-value k-point, away from Γ, VASP relaxed 14 defect structures with PBEsol, and then, with r²SCAN, the best at each charge that the defect held. A relaxation stops, often at its first step in the second functional, once it is predicted to gain under 4 meV more in the first or 8 meV in the second, and that gain is counted. One that runs out of steps may have up to 50 meV left. The size correction (after Kumagai and Oba) uses a static permittivity of 10.2 to 12.2 by axis. Of three sites it is on the one that is lowest at a charge of +3, by 1.32 and 1.55 eV in PBEsol. Its other charges were started only there, and on another site its levels may differ. Of the six sites that N has, only three were calculated.", "As the Fermi level rises through the gap, the defect's charge goes from +2 to +1, then 0, then −1. (+2/+1) lies 1.06 eV above the valence-band top and 3.85 eV below the conduction-band bottom. (+1/0) lies 3.55 eV above the valence-band top and 1.36 eV below the conduction-band bottom. (0/−1) lies 3.93 eV above the valence-band top and 0.98 eV below the conduction-band bottom.", "Counting from the valence-band top, the study from r²SCAN's energies, in HSE06's gap of 4.1 eV, has (+2/+1) at 0.58 eV; (+1/0) at 3.09 eV; (0/−1) at 3.49 eV. That puts (+2/+1) 3.55 eV, (+1/0) 1.04 eV and (0/−1) 0.64 eV below HSE06's conduction-band bottom.", "At a charge of +2, with one unpaired electron and 72% of the atoms' spin on one Si and three N, its 2 nearest Si (at first 1.67 to 1.73 Å away) move about 0.25 Å outwards. At a charge of +1, its 2 nearest Si (at first 1.67 to 1.73 Å away) move by under 0.05 Å on average. At a charge of 0, with one unpaired electron and 46% of the atoms' spin on two Si, its 2 nearest Si (at first 1.67 to 1.73 Å away) move about 0.05 Å outwards. At a charge of −1, its 2 nearest Si (at first 1.67 to 1.73 Å away) move about 0.05 Å outwards."]}, "run_times": {"this_property": ["Our DFT code, r²SCAN DFPT permittivity and Born charges with their ground state (30 atoms, 24 k-points, further k-points of its own for the field's response): 30 s on 16 vCPUs (AMD EPYC).", "Our DFT code, RPA@r²SCAN dielectric matrix at one q-point with its ground state (30 atoms, 2 k-points, 1,578 empty bands, 150 eV screening cutoff): 57 s on 16 vCPUs (AMD EPYC).", "Our DFT code, DD-RSH-CAM single point (30 atoms, 18 k-points): 99 s on 16 vCPUs (AMD EPYC).", "Our DFT code, DD-RSH-CAM's screened stand-in single point with band energies (30 atoms, 18 k-points, bands at 2 k-points): 1.9 min on 16 vCPUs (AMD EPYC).", "Our DFT code, r²SCAN single point (30 atoms, 24 k-points): 14 s on 4 vCPUs (AMD EPYC).", "Our DFT code, HSE06 single point with band energies (30 atoms, 18 k-points, bands at 2 k-points): 1.9 min on 16 vCPUs (AMD EPYC).", "Our DFT code, r²SCAN single point with band energies (30 atoms, 75 k-points, bands at 4 k-points): 9 s on 16 vCPUs (AMD EPYC).", "Our DFT code, r²SCAN DFPT Γ-point phonons, permittivity and Born charges with their ground state (30 atoms, 24 k-points, further k-points of its own for the field's response): 82 s on 16 vCPUs (AMD EPYC).", "pydefect, finite-size charge corrections, 17 runs: 2 to 3 s each on 4 vCPUs (AMD EPYC), summing to 40 s.", "Its runs, timed or not, include those on the perfect crystal, and the semilocal search for the defect's structures."]}}